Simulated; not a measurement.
{"formula": "Pt2In2O7", "space_group": "Fd-3m", "property": "Bader charges", "method": {"name": "r²SCAN, with Bader's analysis of the density", "program": "our DFT code", "known_error": "In our tests on over 100 crystals, our DFT code's and VASP's mean charges of an element differed by 0.01 e in the median, and by about 0.3 e at most, in perchlorates, where our DFT code's match a calculation with all the electrons."}, "notes": ["Sites are numbered by element in the order of the structure's list, and are given only where an element's atoms differ by 0.05 e or more.", "A Bader charge is not an oxidation state: in a salt it's usually smaller, and in an alloy it also counts how the atoms share the space.", "Our own script averages the atoms' charges, and gives any maximum of the density on a bond between two like atoms of a non-metal or metalloid to those atoms.", "The values leave out spin–orbit coupling.", "The remaining notes are on the crystal's structure and ground state.", "In our tests on compounds of Rh, Ir, Pd, Pt or Au with oxygen or a halogen, the gap in r²SCAN was typically 30 to 50% narrower than HSE06's, which may itself be too wide.", "With spin–orbit coupling a gap in r²SCAN is usually too narrow, so it needn't be nearer the real one than the gap without."], "structure": {"origin_choice": 2, "cell": {"a": 9.993}, "sites": [["Pt", "16c", 0, 0, 0], ["In", "16d", 0.5, 0.5, 0.5], ["O", "8b", 0.375, 0.375, 0.375], ["O", "48f", 0.3426, 0.125, 0.125]], "relaxed_in": "r²SCAN", "starting_structure": "a calculated one from the Materials Project"}, "values": {"mean_charges_e": {"Pt": 1.66, "In": 1.97, "O": -1.04}, "charges_of_unlike_sites_e": {"O1": -1.27, "O2": -1.0}, "mean_basin_volumes_Å3": {"Pt": 12.7, "In": 11.7, "O": 10.8}}, "ground_state": {"method": "r²SCAN", "program": "our DFT code", "energy_above_hull_meV_per_atom": 0, "magnetic_order": "none"}, "run_times": {"this_property": ["Our DFT code, r²SCAN single point with Bader charges (22 atoms, 6×6×6 k-mesh): 16 s on 4 vCPUs (AMD EPYC)."]}}